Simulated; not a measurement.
{"formula": "Eu2Pt2In", "space_group": "C2/c", "property": "plasma frequency and Fermi velocity", "method": {"name": "r²SCAN", "program": "The DFT code and BoltzTraP2 26.3.1", "known_error": "In our tests on 28 metals, its plasma frequencies missed the measured ones by 13% in the median and were mostly too high, most of all in the magnets Fe and FeSn, at 1.7 and 2.6 times the measured."}, "notes": ["BoltzTraP2 interpolated the bands from 1784 irreducible k-points. The sums over the Fermi surface are at 300 K, without spin–orbit coupling. The plasma frequency is Drude's, unscreened. All electrons are taken to have one mean free path λ, which isn't calculated. Correlations that make electrons heavier are left out.", "These are the figures of the magnetic order that is given, and can change much with that order.", "The remaining notes are on the crystal's structure and ground state.", "r²SCAN puts Eu's filled 4f levels too high, which narrows the gap of a compound of divalent Eu or closes it, and its volume can be 5% too small.", "r²SCAN can choose the wrong magnetic order in a metal."], "caution": "The crystal's structure or ground state is in some doubt; see the notes after the results.", "values": {"plasma_frequency_eV": 2.25, "rms_fermi_velocity_1e5_m_per_s": 2.71, "resistivity_times_mean_free_path_1e-16_ohm_m2": 30.7, "lowest_plasma_frequency_eV": 1.94, "highest_plasma_frequency_eV": 2.73, "resistivity_times_mean_free_path_along_best_axis_1e-16_ohm_m2": 22.9, "resistivity_times_mean_free_path_along_worst_axis_1e-16_ohm_m2": 39.1, "spin_polarisation_of_current_percent": -4}, "structure": {"cell": {"a": 10.222, "b": 5.823, "c": 8.254, "beta": 104.33}, "sites": [["Eu", "8f", 0.1476, 0.148, 0.148], ["Pt", "8f", 0.1371, 0.3626, 0.5016], ["In", "4e", 0, 0.6507, 0.25]], "relaxed_in": "r²SCAN", "starting_structure": "a calculated one from the Materials Project"}, "ground_state": {"method": "r²SCAN", "program": "dft", "energy_above_hull_meV_per_atom": 0, "magnetic_order": "ferromagnetic"}, "notes_on_the_results": {"notes": ["The plasma frequency is 2.73 eV at 12° from c, 2.00 at 12° from the normal to the bc plane and 1.94 along b, with a root mean square of 2.25.", "The resistivity times λ is 22.9 × 10⁻¹⁶ Ω m² at 13° from c, 35.2 at 13° from the normal to the bc plane and 39.1 along b, with a harmonic mean of 30.7.", "The mean plasma frequency is 1.56 eV for the majority spin and 1.63 eV for the minority spin, which add in squares. In these sums the two spins have 0.47 and 0.16 states per eV and atom, with root-mean-square velocities of 2.17 and 3.88 × 10⁵ m/s. With one relaxation time, the current's spin polarisation is 4%, in favour of the minority spin.", "The remaining notes are on the crystal's structure and ground state.", "Learned potentials relaxed some other structures of this formula and put them higher, and DFT didn't calculate them, so one may still be lower.", "Spin–orbit coupling takes the ground state's density of states at the Fermi level from 0.65 to 1.02 per eV per atom. So large a change may come from a sharp peak, and is then unreliable."]}, "run_times": {"this_property": ["r²SCAN single point with band energies, 12 runs (10 atoms, 400 k-points, spin-polarised): from 36 s (bands at 88 k-points) to 68 s (bands at 356 k-points) on 16 vCPUs (AMD EPYC), summing to 11 min.", "BoltzTraP2, band interpolation and Boltzmann transport, 4 runs (10 atoms): from 9 s (36 bands, 88 irreducible k-points) to 29 s (37 bands, 1,784 irreducible k-points) on 4 vCPUs (AMD EPYC), summing to 61 s.", "Together these used 3.0 vCPU-hours."]}}